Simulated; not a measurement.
{"formula": "Sm3CuSnS7", "space_group": "P6_3", "property": "Bader charges", "method": {"name": "r²SCAN, with Bader's analysis of the density", "program": "our DFT code", "known_error": "In our tests on ten compounds of lanthanides with 4f in the core, our DFT code's charge on the lanthanide was 0.03 to 0.08 e higher than VASP's, and no other element's differed by more."}, "notes": ["Sites are numbered by element in the order of the structure's list, and are given only where an element's atoms differ by 0.05 e or more.", "A Bader charge is not an oxidation state: in a salt it's usually smaller, and in an alloy it also counts how the atoms share the space.", "Our own script averages the atoms' charges, and gives any maximum of the density on a bond between two like atoms of a non-metal or metalloid to those atoms.", "The values leave out spin–orbit coupling.", "The remaining notes are on the crystal's structure and ground state.", "Sm is calculated as trivalent, with its 4f electrons held in the core, so their moment and levels are left out. Its PAW file is pslibrary's, regenerated with an added f projector that was set by agreement with VASP.", "Sm's empty 4f level may really lie below the conduction band, and narrow the gap.", "r²SCAN puts Cu's and Ag's filled d levels too high, so such a compound's gap is typically 0.6 to 1.1 eV too narrow, and can close.", "The ground state's values with spin–orbit coupling are our DFT code's without it, plus the changes that VASP finds in r²SCAN, since our DFT code can't add it with our PAW files that hold 4f electrons in the core."], "structure": {"cell": {"a": 9.921, "c": 6.256}, "sites": [["Sm", "6c", 0.1484, 0.3596, 0], ["Cu", "2a", 0, 0, 0.0981], ["Sn", "2b", "1/3", "2/3", 0.4317], ["S", "2b", "1/3", "2/3", 0.8114], ["S", "6c", 0.0851, 0.5645, 0.2585], ["S", "6c", 0.1103, 0.2574, 0.5715]], "relaxed_in": "r²SCAN", "starting_structure": "a calculated one from the Materials Project"}, "values": {"mean_charges_e": {"Sm": 1.98, "Cu": 0.39, "Sn": 1.61, "S": -1.13}, "charges_of_unlike_sites_e": {"S1": -1.09, "S2": -1.08, "S3": -1.2}, "mean_basin_volumes_Å3": {"Sm": 17.8, "Cu": 13.6, "Sn": 16.4, "S": 26.2}}, "ground_state": {"method": "r²SCAN", "program": "our DFT code", "energy_above_hull_meV_per_atom": 0, "magnetic_order_without_4f_moments": "none"}, "run_times": {"this_property": ["Our DFT code, r²SCAN single point with Bader charges (24 atoms, 96 k-points): 24 s on 16 vCPUs (AMD EPYC)."]}}